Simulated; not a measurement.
{"formula": "BaFeRuP2", "space_group": "I-4m2", "property": "Bader charges", "method": {"name": "r²SCAN, with Bader's analysis of the density", "program": "our DFT code", "known_error": "In our tests on over 100 crystals, our DFT code's and VASP's mean charges of an element differed by 0.01 e in the median, and by about 0.3 e at most, in perchlorates, where our DFT code's match a calculation with all the electrons."}, "notes": ["A Bader charge is not an oxidation state: in a salt it's usually smaller, and in an alloy it also counts how the atoms share the space.", "Our own script averages the atoms' charges, and gives any maximum of the density on a bond between two like atoms of a non-metal or metalloid to those atoms.", "Electrons between the atoms, as in an electride, count as an atom's unless the density has a maximum there.", "The remaining notes are on the crystal's structure and ground state.", "r²SCAN puts the magnetic metals Cr, Fe and Co too low in energy beside many of their compounds, so one that has been made can seem unstable, most of all where that element is among its competing phases.", "r²SCAN can give a metal moments that are too large, or that the real one lacks, and can choose the wrong order."], "values": {"mean_charges_e": {"Ba": 1.32, "Fe": 0.51, "Ru": -0.15, "P": -0.84}, "mean_basin_volumes_Å3": {"Ba": 25.6, "Fe": 11.7, "Ru": 17.3, "P": 21.1}}, "structure": {"cell": {"a": 3.921, "c": 12.603}, "sites": [["Ba", "2a", 0, 0, 0], ["Fe", "2c", 0, 0.5, 0.25], ["Ru", "2d", 0, 0.5, 0.75], ["P", "4e", 0, 0, 0.3453]], "relaxed_in": "r²SCAN", "starting_structure": "a calculated one from the Alexandria database"}, "ground_state": {"method": "r²SCAN", "program": "our DFT code", "energy_above_hull_meV_per_atom": 48, "magnetic_order": "antiferromagnetic"}, "run_times": {"this_property": ["Our DFT code, r²SCAN single point with Bader charges (10 atoms, 480 k-points, spin-polarised): 50 s on 16 vCPUs (AMD EPYC)."]}}